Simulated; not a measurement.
{"formula": "Rb2NaCu2Br6", "space_group": "C2/m", "property": "relaxed structure and formation energy", "method": {"name": "r²SCAN+rVV10", "program": "dft"}, "notes": ["The hull is built from a list of measured and predicted phases of these elements, in the same method. Most of those were relaxed by a learned potential and then loosely by DFT, which in a few left the potential's cell as it was.", "In our tests the cohesive energies of 22 transition metals missed by 0.4 eV per atom on average, and a compound carries its elements' errors in proportion.", "The states at the Fermi level are averaged over about 0.1 eV.", "A label such as Br1 counts that element's sites, in the structure's order.", "The formation energy is relative to bcc Rb, bcc Na, fcc Cu and solid Br₂.", "Our list of phases has no other structure of this formula, so none was compared.", "r²SCAN binds monovalent Cu in halides too weakly against divalent Cu and the metal, by 0.3 to 0.5 eV for each Cu atom in our tests against measurement. So it makes the real CuCl, CuBr and CuI unstable, and halides with less Cu too stable.", "Without a U, r²SCAN+rVV10 can turn an insulating oxide or halide with moments into a metal.", "r²SCAN+rVV10 can give a metal moments that are too large, or that the real one lacks, and can choose the wrong order."], "caution": "Some of these results are doubtful; see the notes after them.", "values": {"formation_energy_eV_per_atom": -1.195, "energy_above_hull_meV_per_atom": 47, "cohesive_energy_eV_per_atom": 3.01, "band_gap_eV": 0.0, "states_at_fermi_level_per_eV_per_atom": 0.37, "unenhanced_sommerfeld_coefficient_mJ_per_K2_per_mol_of_atoms": 0.87, "density_g_per_cm3": 3.86, "volume_Å3_per_atom": 31.33, "magnetic_order": "ferromagnetic", "kind_of_order_is_decided_in_this_method": false, "net_moment_μB_per_formula_unit": 1.0, "dimensions_of_bonding": 3, "is_polar": false, "nearest_neighbours_Å": {"Cu–Br": 2.31, "Na–Br": 2.89, "Rb–Br": 3.43}, "neighbours": {"Rb": "9 Br at 3.43 to 4.09 Å and 1 Cu at 4.08 Å [1 more Br at 4.63 Å]", "Na": "6 Br (4 at 2.89 and 2 at 2.92 Å) [NaBr₆ octahedron, angles 78 to 102°]", "Cu": "3 Br (1 at 2.31 and 2 at 2.32 Å) and 1 Cu at 2.85 Å [CuBr₃, with angles of 106 and 124°]", "Br1": "1 Cu at 2.31 Å, 1 Na at 2.92 Å and 3 Rb (1 at 3.43 and 2 at 3.77 Å)", "Br2": "1 Cu at 2.32 Å, 1 Na at 2.89 Å and 3 Rb (1 at 3.44, 1 at 3.58 and 1 at 4.09 Å)"}, "lowest_mixture_of_other_formulas": [{"formula": "Rb3Cu3Br8", "space_group": "C2/c", "share_of_atoms": 0.566, "formation_energy_eV_per_atom": -1.102, "structure_is_by_analogy": true}, {"formula": "NaBr", "space_group": "Fm-3m", "share_of_atoms": 0.182, "formation_energy_eV_per_atom": -1.8, "structure_is_from": "the Materials Project"}, {"formula": "Rb2CuBr3", "space_group": "Pnma", "share_of_atoms": 0.182, "formation_energy_eV_per_atom": -1.446, "structure_is_from": "the Materials Project"}, {"formula": "Cu3Br4", "space_group": "P-43m", "share_of_atoms": 0.071, "formation_energy_eV_per_atom": -0.405, "structure_is_from": "OQMD"}], "energy_above_that_mixture_meV_per_atom": 47}, "structure": {"cell": {"a": 13.416, "b": 7.359, "c": 8.042, "beta": 119.77}, "sites": [["Rb", "4i", 0.2269, 0, 0.719], ["Na", "2a", 0, 0, 0], ["Cu", "4i", 0.4463, 0, 0.296], ["Br", "4i", 0.2487, 0, 0.1623], ["Br", "8j", 0.0545, 0.2474, 0.3123]], "relaxed_in": "r²SCAN+rVV10", "before_relaxation": {"source": "a calculated one from the Alexandria database", "space_group": "C2/m", "cell": {"a": 13.561, "b": 7.477, "c": 8.651, "beta": 117.92}, "sites": [["Rb", "4i", 0.2096, 0, 0.6993], ["Na", "2a", 0, 0, 0], ["Cu", "4i", 0.4438, 0, 0.2452], ["Br", "4i", 0.2514, 0, 0.1313], ["Br", "8j", 0.0578, 0.2466, 0.3009]]}}, "notes_on_the_results": {"notes": ["DFT reaches this structure both by itself and after a learned potential has taken the relaxation's first steps. No distortion of lower symmetry was looked for, except any that an order of spins or orbitals brings, so the crystal may be unstable against one.", "Through its 6 Br, Na shares corners with 6 Cu. Through its 3 Br, Cu shares corners with 3 Na. That count leaves out Rb.", "The magnetic order is undecided, since the lowest states are too close to rank with confidence.", "Its Fermi level lies about 0.3 eV below a gap of about 2.7 eV, with 1 hole between them for every 11 atoms."], "on_the_method": {"known_error": "On compounds with a large volume per atom in our tests, it missed measured formation enthalpies by 0.06 eV per atom and volumes by 1.7% on average. Its competing phases and elements may have used any of our builds. Put on one zero, their energies agreed within 0.13 meV per atom in nine of ten, but about one magnetic run in fifty ended in another state."}}, "run_times": {"relaxation_and_ground_state": ["The learned potential PET-MAD, first guess at the structure, which DFT may not use (11 atoms): 12 s on 4 vCPUs (AMD EPYC).", "r²SCAN+rVV10 single point, 3 runs (11 atoms): from 20 s to 23 s (both of those: 3×3×3 k-mesh, spin-polarised) on 4 vCPUs (Intel Xeon), summing to 65 s.", "r²SCAN+rVV10 single point, 27 runs (spin-polarised): from 6 s (22 atoms, 50 k-points, light settings) to 46 s (22 atoms, 144 k-points) on 16 vCPUs, summing to 8.0 min.", "r²SCAN+rVV10 relaxation, 3 runs (11 atoms, spin-polarised): from 8 s (48 k-points, 2 steps) to 24 s (120 k-points, 7 steps) on 16 vCPUs (Intel Xeon), summing to 48 s.", "r²SCAN+rVV10 single point with band energies, 2 runs (11 atoms, 288 k-points, spin-polarised): 16 s (bands at 198 k-points) and 29 s (bands at 10 k-points) on 16 vCPUs.", "Together these used 2.6 vCPU-hours."]}}